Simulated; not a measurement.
{"formula": "VW4Se10", "space_group": "R3m", "property": "piezoelectric response", "method": {"name": "PBEsol+U (U = 2.4 eV on V and 6.2 eV on W), from the Berry phases and stresses of strained cells, the Born charges and the vibrations at Γ, at 0 K, in its magnetic order", "program": "dft", "known_error": "In our tests of r²SCAN on three crystals like wurtzite, d₃₃ was 2 to 20% from the measured one, and a soft crystal's coefficients, or those whose electrons' and atoms' parts largely cancel, can be much further off; none of those tests was on a magnet or was in PBEsol+U."}, "notes": ["The coefficients are the independent ones of one domain, in Voigt's notation, with x along a and y in the plane of a and b. e is for a held strain, and d for a free crystal. Both change sign in the inverted crystal.", "HSE06, or a U, can also open a gap in a crystal that is really a metal, and an insulator's response then doesn't apply to it.", "The remaining notes are on the crystal's structure and ground state.", "r²SCAN+rVV10 can give a metal moments that are too large, or that the real one lacks, and can choose the wrong order."], "caution": "Some of these results are doubtful; see the notes after them.", "structure": {"cell": {"a": 3.308, "c": 98.1}, "sites": [["V", "3a", 0, 0, 0], ["W", "3a", 0, 0, 0.2], ["W", "3a", 0, 0, 0.3994], ["W", "3a", 0, 0, 0.6002], ["W", "3a", 0, 0, 0.7997], ["Se", "3a", 0, 0, 0.1161], ["Se", "3a", 0, 0, 0.1499], ["Se", "3a", 0, 0, 0.3171], ["Se", "3a", 0, 0, 0.3495], ["Se", "3a", 0, 0, 0.5163], ["Se", "3a", 0, 0, 0.5502], ["Se", "3a", 0, 0, 0.7157], ["Se", "3a", 0, 0, 0.7496], ["Se", "3a", 0, 0, 0.9166], ["Se", "3a", 0, 0, 0.9505]], "relaxed_in": "r²SCAN+rVV10", "starting_structure": "a calculated one, made by putting other elements into a structure from the Materials Project or the Crystallography Open Database and relaxing it with the learned potential PET-OMat"}, "values": {"largest_longitudinal_e_C_per_m2": null, "largest_longitudinal_d_pC_per_N": null, "largest_shear_d_pC_per_N": null, "size_of_hydrostatic_d_pC_per_N": null, "largest_longitudinal_g_mV_m_per_N": null, "largest_thickness_coupling_k2_percent": null, "largest_shear_thickness_coupling_k2_percent": null, "largest_clamped_film_e31f_C_per_m2": null, "largest_harvesting_figure_GPa": null, "e_C_per_m2": null, "d_pC_per_N": null}, "ground_state": {"method": "r²SCAN+rVV10", "program": "dft", "energy_above_hull_meV_per_atom": 3, "magnetic_order": "ferromagnetic", "kind_of_order_is_decided_in_this_method": false}, "notes_on_the_results": {"notes": ["In r²SCAN+rVV10 the gap is under 0.3 eV, so the crystal was relaxed again in PBEsol+U, with a U of 2.4 eV on V and 6.2 eV on W. These results are for that crystal, and the structure that is given is the one from which it began. The new cell is 0.7% smaller, and its gap on the k-mesh is 0.32 eV. Part of any difference from a crystal whose values are in another functional is then the functional's.", "The numbers that follow are only as calculated, and are too unsure to count as results. In PBEsol+U the least direct gap is only 0.17 eV, under our limit of 0.3 eV, below which the response to a field may not be converged.", "Piezoelectric stress coefficients, with x along a and y in the plane of a and b: e₁₅ = −0.02, e₂₂ = 0.04, e₃₁ = 0.00 and e₃₃ = −0.09 C/m². Strain coefficients, for a free crystal, as calculated but too unsure to count: d₁₅ = −2.3, d₂₂ = 0.3, d₃₁ = 0.2 and d₃₃ = −4.4 pC/N.", "Elastic constants, with the atoms free and no field: C₁₁ = 166, C₁₂ = 40.2, C₁₃ = 8.0, C₃₃ = 21.9, C₄₄ = 10.2 and C₁₄ = −2.4 GPa.", "The longitudinal e is largest in size along c, at −0.09 C/m². Of that, −0.07 comes from the electrons with the atoms held, and −0.02 from the atoms' shifts.", "A plate's most nearly longitudinal thickness vibration has a coupling k² of up to 0.6%, with the plate's normal along c. Along it, the static permittivity with the cell held is 7.7, and the stiffness against stretching is 22 GPa. A shear thickness vibration's k² is up to 0.4%, with the normal along (x, y, z) = (0.00, 0.35, 0.94). Its motion is along (x, y, z) = (0.00, −0.43, 0.90), with an e of 0.07 C/m² in size and a stiffness at zero field of 17.5 GPa. The static permittivity along that normal is 9.6.", "In a film that its substrate holds in the plane, the transverse coefficient e₃₁,f, which is the charge on its faces for a stretch in the plane, is up to 0.06 C/m² in size, with the film's normal along (x, y, z) = (0.00, −0.92, 0.39). With that normal, e₃₁,f is +0.06 C/m² for a stretch along (x, y, z) = (1.00, 0.00, 0.00), against −0.01 for one across that. Of the +0.06, +0.21 comes from the electrons with the atoms held, and −0.15 from the atoms' shifts, to which the vibration at 233 cm⁻¹ (54% Se and 46% W, by kinetic energy) gives −0.08. The harvesting figure e₃₁,f²/ε is under 0.1 GPa.", "In size, the largest longitudinal d is 4.4 pC/N, along c. The largest voltage coefficient g of a plate with electrodes on its faces, which is d over the free crystal's permittivity, both along its normal, is 64.0 mV m/N, along c. The largest shear coefficient of any cut is 3.5 pC/N in size, with the field along (x, y, z) = (0.00, 0.73, 0.69), and the shear in a plane that contains the field. The hydrostatic coefficient, which is the polarisation that an equal pressure on all sides gives, is 4.0 pC/N in size. For a field along the polar axis, in whichever sense gives the larger result, the least of the three principal strain coefficients is −0.2 pC/N. That is no further from zero than its error of 0.8 pC/N, so its sign isn't settled.", "No total e here reaches 0.1 C/m², and two programs' values can differ by 0.02 C/m², so e and the figures that follow from it are rough.", "The crystal has no gap in r²SCAN+rVV10, and a separate run found one of 0.08 eV in HSE06. That gap is without spin–orbit coupling, which could narrow or close it.", "The remaining notes are on the crystal's structure and ground state.", "The crystal's relaxation moved far from the starting structure.", "The magnetic order is undecided, since the lowest states are too close to rank with confidence.", "The V ions lie on a symmetry axis and, by a rough count from the net moment, may have their d level partly filled, and no run started from a Jahn–Teller distortion that alternates from ion to ion. So r²SCAN+rVV10 could have missed a gap that needs such a distortion, or an order of the orbitals or charges.", "The ground state's bands, in r²SCAN+rVV10, touch or overlap only slightly, and that functional can close a real gap."]}, "run_times": {"this_property": ["r²SCAN+U+rVV10 single point, 8 runs (15 atoms, 49 k-points, spin-polarised): from 22 s (light settings) to 58 s on 4 vCPUs, summing to 5.5 min.", "r²SCAN+U+rVV10 search for the lowest filling of the orbitals, 2 runs (15 atoms, 25 k-points, spin-polarised, light settings): 88 s to 1.8 min each on 4 vCPUs.", "r²SCAN+U+rVV10 relaxation, 2 runs (15 atoms, spin-polarised): 43 s (361 k-points, 2 steps) and 50 s (121 k-points, 6 steps) on 16 vCPUs.", "PBEsol+U single point, 8 runs (15 atoms, 49 k-points, spin-polarised): from 17 s (light settings) to 2.3 min on 4 vCPUs, summing to 7.4 min.", "PBEsol+U single point (15 atoms, 392 k-points, spin-polarised): 42 s on 16 vCPUs (AMD EPYC).", "PBEsol+U search for the lowest filling of the orbitals, 2 runs (15 atoms, 25 k-points, spin-polarised, light settings): 2.5 to 9.7 min each on 4 vCPUs (Intel Xeon).", "PBEsol+U relaxation, 2 runs (15 atoms, 121 k-points, spin-polarised): 17 s (2 steps) and 83 s (8 steps) on 16 vCPUs (AMD EPYC).", "PBEsol+U single point with band energies (15 atoms, 121 k-points, bands at 59 k-points, spin-polarised): 34 s on 16 vCPUs (AMD EPYC).", "PBEsol+U single point with band energies, 2 runs (15 atoms, 121 k-points, spin-polarised): 39 s (bands at 10 k-points) and 68 s (bands at 8 k-points) on 4 vCPUs.", "PBEsol+U DFPT Γ-point phonons, permittivity and Born charges with their ground state (15 atoms, 121 k-points, spin-polarised): 98 min on 32 vCPUs (Intel Xeon).", "PBEsol+U single point with Berry-phase polarisation, 5 runs (15 atoms, 14×14×14 k-mesh, spin-polarised): 2.0 to 27 min each on 32 vCPUs, summing to 59 min.", "Together these used 87 vCPU-hours."]}}